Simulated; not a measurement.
{"formula": "KBeCl3", "space_group": "C2/m", "property": "orbital make-up of the electronic states", "method": {"name": "r²SCAN+rVV10, with Löwdin's projections of the states", "program": "our DFT code", "known_error": "In our tests on 61 crystals, our DFT code and VASP agreed within 0.05 eV on a centre and 1 point on a share nine times in ten, but another choice of orbitals often changes a share by 10 to 60% of itself, and typically moves a centre by 0.1 eV, or by 0.3 for an early metal's d and 0.7 for a metal's p."}, "notes": ["Our DFT code projects the states on free atoms' orbitals, made orthogonal by Löwdin's method, and our own script averages over energy, so counts and shares are approximate.", "A shell's centre is the mean energy of the middle 80% of its filled states, over all its element's atoms, and its marks are the means around their 10% and 90% points. Its count includes its share of the bonds, so a formally empty shell has one too.", "Energies are from the valence-band top, and states are counted down to −17 eV. A shell may have gaps between its marks, so its centre is a mean and needn't be a level. Weight in a distant band can pull a mark far out, and the centre too.", "The shares of the highest filled and the lowest empty state are means over any states that are degenerate with them. Those within 0.3 eV can differ, since a flatter band nearby can outweigh that state.", "The remaining notes are on the crystal's structure and ground state.", "The gap of a halide in r²SCAN+rVV10 is typically 25 to 35% too narrow, by our tests."], "caution": "Some of these results are doubtful; see the notes after them.", "structure": {"cell": {"a": 10.739, "b": 8.68, "c": 5.028, "beta": 92.1}, "sites": [["K", "4i", 0.1809, 0, 0.7346], ["Be", "4g", 0, 0.3414, 0], ["Cl", "4i", 0.3988, 0, 0.2132], ["Cl", "8j", 0.1136, 0.2156, 0.23]], "relaxed_in": "r²SCAN+rVV10", "starting_structure": "a calculated one from the Alexandria database"}, "values": {"filled_shells": {"K 3p": {"electrons_per_atom": 6.0, "centre_eV": -11.23, "lower_mark_eV": -11.3, "upper_mark_eV": -11.2}, "Cl 3p": {"electrons_per_atom": 5.5, "centre_eV": -1.35, "lower_mark_eV": -3.3, "upper_mark_eV": -0.2}}, "shares_within_0.3_eV_of_the_valence_band_top_percent": {"Cl 3p": 99, "the rest": 1}, "shares_within_0.3_eV_of_the_conduction_band_bottom_percent": {"Cl 3p": 2, "the rest": 98}, "shares_of_the_highest_filled_state_percent": {"Cl 3p": 99, "the rest": 1}, "shares_of_the_lowest_empty_state_percent": {"the rest": 100}}, "ground_state": {"method": "r²SCAN+rVV10", "program": "our DFT code", "energy_above_hull_meV_per_atom": 0, "magnetic_order": "none"}, "notes_on_the_results": {"notes": ["The highest energy at which K 3p holds most of the states is −11.12 eV, and the next band begins 7.00 eV above that.", "The rest of the states lies in shells that aren't named, such as most elements' outer s, or in no orbital, as between the atoms. At the conduction-band bottom it is so large that the named shells are a poor description. Most metals' empty p shells aren't projected on, so their neighbours' counts and shares take in part of that weight.", "The remaining notes are on the crystal's structure and ground state.", "Learned potentials relaxed some other structures of this formula and put them higher, and DFT didn't calculate them, so one may still be lower."]}, "run_times": {"this_property": ["Our DFT code, r²SCAN+rVV10 single point with density of states (10 atoms, 80 k-points, 891-point k-mesh for the density of states): 15 s on 16 vCPUs (AMD EPYC)."]}}